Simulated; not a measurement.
{"formula": "Fe2O(SO4)2·7H2O", "space_group": "P-1", "property": "effective masses", "method": {"name": "r²SCAN+U+rVV10 without spin–orbit coupling or phonons, as the bare bands' conductivity masses, averaged over each edge's carriers at 300 K", "program": "The DFT code and BoltzTraP2 26.3.1"}, "notes": ["A carrier's mass is the harmonic mean over directions.", "The distance to the next band is the least at one k-point, among the states within 0.1 eV of the edge.", "A density-of-states mass is that of one band with both spins which would hold as many carriers.", "The moments are held in their order, which a real crystal may have lost at 300 K. Another order, even of nearly the same energy, can halve or double a heavy mass.", "Values are capped at 50 mₑ. A heavier mass is only rough, and the interpolation's noise can make it far too light.", "These masses can depend strongly on the U, and with the same U two codes differed by a quarter in one of our tests. Real carriers in such a crystal may hop as small polarons, which are left out.", "Coordinates of k are in the reciprocal axes of the conventional cell.", "The remaining notes are on the crystal's structure and ground state.", "In our tests on oxides, the gap in r²SCAN with a U missed measured ones by 0.5 eV on average, and was about as often too wide as too narrow.", "r²SCAN+U+rVV10 can choose the wrong magnetic order, or give one to a crystal that really has none."], "caution": "Some of these results are doubtful; see the notes after them.", "structure": {"cell": {"a": 6.587, "b": 8.68, "c": 11.479, "alpha": 98.8, "beta": 95.7, "gamma": 90.13}, "sites": [["Fe", "2i", 0.1454, 0.4086, 0.4352], ["Fe", "2i", 0.2278, 0.4302, 0.7395], ["H", "2i", -0.0659, 0.2466, 0.7832], ["H", "2i", 0.0293, 0.8094, 0.4671], ["H", "2i", 0.0557, 0.86, 0.6055], ["H", "2i", 0.1113, 0.1336, 0.7355], ["H", "2i", 0.1683, 0.9056, 0.7967], ["H", "2i", 0.1947, 0.7937, 0.0528], ["H", "2i", 0.3111, 0.1209, 0.2807], ["H", "2i", 0.34, 0.3765, 0.9595], ["H", "2i", 0.3435, 0.9521, 0.7236], ["H", "2i", 0.3115, 0.876, 0.1739], ["H", "2i", 0.3808, -0.0097, 0.3548], ["H", "2i", 0.4523, 0.6507, 0.6811], ["H", "2i", 0.471, 0.3609, 0.1847], ["H", "2i", 0.4699, 0.6669, 0.1162], ["S", "2i", 0.0753, 0.3152, 0.1448], ["S", "2i", 0.4399, 0.7149, 0.4325], ["O", "2i", 0.0384, 0.1935, 0.4618], ["O", "2i", 0.0299, 0.5324, 0.8473], ["O", "2i", 0.0632, 0.8121, 0.912], ["O", "2i", 0.0468, 0.2368, 0.7313], ["O", "2i", 0.1166, 0.4937, 0.597], ["O", "2i", 0.1438, 0.2863, 0.2687], ["O", "2i", 0.1947, 0.9548, 0.7284], ["O", "2i", 0.259, 0.3241, 0.0838], ["O", "2i", 0.2598, 0.7746, 0.1297], ["O", "2i", 0.2865, 0.5907, 0.3828], ["O", "2i", 0.3427, 0.8636, 0.4621], ["O", "2i", 0.4037, 0.3951, 0.8891], ["O", "2i", 0.3964, 0.0293, 0.2803], ["O", "2i", 0.4091, 0.6281, 0.7558], ["O", "2i", 0.4164, 0.2739, 0.6579], ["O", "2i", 0.4429, 0.3306, 0.4597]], "relaxed_in": "r²SCAN+U+rVV10 (U = 2.5 eV on Fe)", "starting_structure": "a measured one from the Crystallography Open Database"}, "values": {"electron_mass_mₑ": "over 50", "electron_masses_by_direction_mₑ": {"along a": "over 50", "along b": "over 50", "normal to the ab plane": "over 50"}, "electron_density_of_states_mass_mₑ": 12, "effective_density_of_conduction_states_at_300_K_per_cm3": 1e+21, "conduction_bottom_at": "zone-boundary point k = (0.5, −0.5, 0)", "distance_to_the_next_conduction_band_of_its_spin_eV": 0.07, "distance_to_the_conduction_bottom_of_the_other_spin_eV": 0.15, "hole_mass_mₑ": 10, "hole_masses_by_direction_mₑ": {"at 19° from c": 7.7, "at 21° from the normal to the bc plane": 9.6, "at 10° from the normal to the ac plane": 16}, "hole_density_of_states_mass_mₑ": 4.9, "effective_density_of_valence_states_at_300_K_per_cm3": 2.7e+20, "valence_top_at": "Γ", "distance_to_the_next_valence_band_of_its_spin_eV": 0.01, "distance_to_the_valence_top_of_the_other_spin_eV": 0.11}, "ground_state": {"method": "r²SCAN+U+rVV10", "program": "dft", "energy_above_hull_meV_per_atom": 0, "magnetic_order": "ferrimagnetic"}, "notes_on_the_results": {"notes": ["Electrons, whose edge lies at the zone-boundary point k = (0.5, −0.5, 0): 57 mₑ along a, 3300 along b and 24000 normal to the ab plane, with a harmonic mean of 170. Their density-of-states mass, that of one band with both spins which would hold as many carriers as all their valleys do, is 11.9 mₑ. At the edge's own wavevector, the next band of its spin lies 0.09 eV higher. Among the states within 0.1 eV of the edge, that vertical distance falls to about 0.07 eV. The other spin's edge lies about 0.15 eV higher.", "HSE06 puts the conduction bottom at zone-boundary point k = (0.5, 0, 0), so the electrons' masses may differ from these.", "The remaining notes are on the crystal's structure and ground state.", "Its volume ends 7% smaller than in the measured structure from which it began. The calculation leaves out thermal and zero-point expansion.", "Its opposed Fe moments are equal, as in an antiferromagnet, and it counts as ferrimagnetic only because no symmetry relates their sites."], "on_the_method": {"known_error": "We have no test on magnets or on bands as narrow as its electrons' and holes', whose masses depend strongly on the functional and the U, and whose real carriers often hop as small polarons."}}, "run_times": {"this_property": ["r²SCAN+U+rVV10 single point with band energies, 7 runs (68 atoms, 72 k-points, spin-polarised): from 65 s (bands at 1 k-point) to 3.5 min (bands at 302 k-points) on 16 vCPUs (AMD EPYC), summing to 19 min.", "BoltzTraP2, band interpolation and Boltzmann transport (68 atoms, 28 bands, 308 irreducible k-points): 6 s on 4 vCPUs (AMD EPYC).", "Together these used 5.1 vCPU-hours."]}}